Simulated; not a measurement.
{"formula": "La8RuRhIr2", "space_group": "P2/m", "property": "relaxed structure and formation energy", "method": {"name": "r²SCAN", "program": "our DFT code", "known_error": "On alloys and other crystals with few anions or none in our tests, it missed measured formation enthalpies by 0.05 eV per atom and volumes by 1.5% on average. Its competing phases and elements may have used any of our builds. Put on one zero, their energies agreed within 0.13 meV per atom in nine of ten, but about one magnetic run in fifty ended in another state."}, "notes": ["A learned potential took the relaxation's first steps, and DFT finished it. No distortion of lower symmetry was looked for, except any that an order of spins or orbitals brings, so the crystal may be unstable against one.", "The values with spin–orbit coupling rest on a further run, with no atom moved. All the others leave it out. In our tests on six compounds, our DFT code and VASP differed by 0.01 eV per atom on average in the coupling's effect on the formation energy.", "The hull is built from a list of measured and predicted phases of these elements, in the same method. Most of those were relaxed by a learned potential and then loosely by DFT, which in a few left the potential's cell as it was.", "In our tests the cohesive energies of 22 transition metals missed by 0.4 eV per atom on average, and a compound carries its elements' errors in proportion.", "The states at the Fermi level are averaged over about 0.1 eV.", "A label such as La1 counts that element's sites, in the structure's order.", "The formation energy is relative to double hcp La, hcp Ru, fcc Rh and fcc Ir.", "Our list of phases has no other structure of this formula, so none was compared."], "values": {"formation_energy_eV_per_atom": -0.561, "energy_above_hull_meV_per_atom": 15, "cohesive_energy_eV_per_atom": 5.35, "band_gap_eV": 0.0, "states_at_fermi_level_per_eV_per_atom": 0.76, "unenhanced_sommerfeld_coefficient_mJ_per_K2_per_mol_of_atoms": 1.79, "density_g_per_cm3": 7.12, "volume_Å3_per_atom": 33.05, "magnetic_order": "none", "formation_energy_with_spin_orbit_eV_per_atom": -0.547, "band_gap_with_spin_orbit_eV": 0.0, "states_at_fermi_level_with_spin_orbit_per_eV_per_atom": 0.74, "dimensions_of_bonding": 3, "is_polar": false, "nearest_neighbours_Å": {"La–Ru": 2.83, "La–Ir": 2.85, "La–Rh": 2.88}, "neighbours": {"La1": "2 Ir at 2.88 Å, 1 Ru at 2.92 Å and 9 La at 3.81 to 4.15 Å", "La2": "2 Ir at 2.85 Å, 1 Rh at 2.95 Å and 1 La at 3.75 Å", "La3": "1 Ru at 2.83 Å, 1 Rh at 2.88 Å, 1 Ir at 2.95 Å and 10 La at 3.75 to 4.23 Å", "Ru": "6 La (4 at 2.83 and 2 at 2.92 Å) [octahedron, angles 83 to 97°]", "Rh": "6 La (4 at 2.88 and 2 at 2.95 Å) [octahedron, angles 81 to 99°]", "Ir": "6 La (2 at 2.85, 2 at 2.88 and 2 at 2.95 Å) [octahedron, angles 82 to 97°]"}, "lowest_mixture_of_other_formulas": [{"formula": "La7Ir3", "space_group": "P6_3mc", "share_of_atoms": 0.278, "formation_energy_eV_per_atom": -0.635, "structure_is_from": "the Materials Project"}, {"formula": "La2Ir", "space_group": "Pnma", "share_of_atoms": 0.25, "formation_energy_eV_per_atom": -0.685, "structure_is_from": "Alexandria"}, {"formula": "La2Ru", "space_group": "Pnma", "share_of_atoms": 0.25, "formation_energy_eV_per_atom": -0.319, "structure_is_from": "OQMD"}, {"formula": "La5Rh3", "space_group": "P-1", "share_of_atoms": 0.222, "formation_energy_eV_per_atom": -0.67, "structure_is_from": "Alexandria"}], "energy_above_that_mixture_meV_per_atom": 15}, "structure": {"cell": {"a": 6.763, "b": 8.604, "c": 6.815, "beta": 89.96}, "sites": [["La", "2m", 0.2795, 0, 0.3261], ["La", "2n", 0.2829, 0.5, 0.3292], ["La", "4o", 0.2165, 0.2461, 0.8285], ["Ru", "1a", 0, 0, 0], ["Rh", "1b", 0, 0.5, 0], ["Ir", "2l", 0.5, 0.2503, 0.5]], "relaxed_in": "r²SCAN", "before_relaxation": {"source": "a calculated one from the Alexandria database", "space_group": "P2/m", "cell": {"a": 6.739, "b": 8.597, "c": 6.856, "beta": 90.06}, "sites": [["La", "2m", 0.2727, 0, 0.3278], ["La", "2n", 0.2762, 0.5, 0.3308], ["La", "4o", 0.223, 0.2461, 0.8299], ["Ru", "1a", 0, 0, 0], ["Rh", "1b", 0, 0.5, 0], ["Ir", "2l", 0.5, 0.2502, 0.5]]}}, "notes_on_the_results": {"notes": ["No lower state came from starting with parallel or opposed spins."]}, "run_times": {"relaxation_and_ground_state": ["The learned potential PET-MAD, first guess at the structure, which DFT may not use (12 atoms): 11 s on 4 vCPUs (AMD EPYC).", "Our DFT code, r²SCAN single point, 2 runs (12 atoms): 20 s (90 k-points, light settings) and 49 s (36 k-points, spin-polarised) on 4 vCPUs (AMD EPYC).", "Our DFT code, r²SCAN single point, 10 runs (12 atoms): from 15 s to 26 s (both of those: 90 k-points, spin-polarised, light settings) on 16 vCPUs (AMD EPYC), summing to 3.2 min.", "Our DFT code, r²SCAN relaxation (12 atoms, 96 k-points, 6 steps): 27 s on 16 vCPUs (AMD EPYC).", "Our DFT code, r²SCAN single point with band energies (12 atoms, 108 k-points, bands at 180 k-points): 16 s on 16 vCPUs (AMD EPYC).", "Our DFT code, r²SCAN single point with density of states (12 atoms, 54 k-points, 432-point k-mesh for the density of states): 10 s on 16 vCPUs (AMD EPYC).", "Our DFT code, r²SCAN+SOC single point with density of states (12 atoms, 54 k-points, 432-point k-mesh for the density of states): 1.7 min on 16 vCPUs (AMD EPYC).", "Together these used 98 vCPU-minutes."]}}